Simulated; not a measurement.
{"material": "amorphous Sb₂₇In₉Se₅₄S₁₀", "family": "infrared chalcogenide glasses", "design": {"base": "Se", "second": "S", "second_percent": 10, "third": "Sb", "third_percent": 27, "fourth": "In", "fourth_percent": 9}, "nominal_atomic_percent": {"In": 9.0, "S": 10.0, "Sb": 27.0, "Se": 54.0}, "method": "One cell of this glass. A learned potential (a NEP) made a melt of about 100 atoms at 1400 K. The DFT code then cooled it on r²SCAN+rVV10's own forces, from 1200 to 300 K at 14 K/ps under 0.3 GPa, at Γ, with large-core PAW datasets, a cutoff of 300 eV, a smearing of 0.15 eV, steps of 7 fs and a loose convergence of the electrons. It then relaxed the atoms and the volume at 0 K, with its usual datasets. One cell's values scatter about the glass's. The load was chosen to bring six trial glasses near their measured densities when a learned potential cooled them. So fast a quench leaves more disorder than a real glass has, and the composition may really crystallise or unmix. The DFT code calculated the cells in r²SCAN+rVV10 at Γ, without spin. A cell counts as relaxed if no force is over 0.15 eV/Å. A learned potential proposes how the ions follow a strain or a field, and directions in which it slides are pinned. That can leave one cell's modulus a fifth too high. The moduli are Voigt's averages, an upper bound. Neighbours are counted within 0.4 Å of the sum of their covalent radii but not across four-membered rings, and their means are over the atoms. The mean bond length averages each kind of bond's median. The formation energy is from the elements' crystals, in the same build and at the same cutoff but on their own k-meshes, with no correction. The electrons' responses are plain r²SCAN's. ε∞ and the Born charges are by perturbation theory, on a shifted 2×2×2 mesh. The spectrum is the DFT code's, of independent electrons on a 2×2×2 mesh, with the empty bands raised by HSE06's shift. Tauc's line is fitted where α is 100,000 to 400,000 per cm. The index is at 1550 nm, from that spectrum alone. The index leaves out the defects' absorption, below the Tauc gap or under 0.25 eV in r²SCAN. From that cut up to the foot of the range of Tauc's fit, or to 0.2 eV above the cut if that is higher, ε₂ is capped by a curve of Tauc's form, (1 − cut/E)², which is scaled to meet the spectrum there, so that ε₂ falls to zero with no step. That shape is a choice. The cut, and the share of ε₂ that the cap keeps, are the whole glass's. A nearly gapless cell's index can be a fifth from the others'. In plain r²SCAN this cell's gap is 1.47 eV at Γ, but 1.40 eV on the spectrum's mesh, so a gap at Γ overstates its band gap.", "check_against_measurements": "None of these values has been checked against measurements.", "atoms_in_the_cell": {"In": 9, "S": 10, "Sb": 27, "Se": 54}, "density_g_per_cm3": 5.024, "youngs_modulus_gpa": null, "mean_coordination": 2.66, "mean_bond_length_angstrom": 2.596, "formation_energy_ev_per_atom": -0.264, "static_dielectric_constant": 22.215, "refractive_index": 3.008, "tauc_gap_ev": 1.671, "bulk_modulus_gpa": null, "shear_modulus_gpa": null, "electronic_dielectric_constant": 9.287, "hse06_gap_between_levels_at_gamma_ev": 1.875, "failures": [], "structure_relaxed_by_dft": {"cubic_cell_side_angstrom": 14.332, "positions_angstrom": {"In": [[2.85, 9.154, 12.698], [13.456, 9.39, 13.346], [1.44, 14.307, 7.227], [0.162, 12.294, 3.849], [3.551, 10.296, 2.796], [2.469, 11.986, 9.886], [12.973, 12.069, 10.973], [8.045, 12.331, 5.638], [9.983, 9.705, 11.048]], "S": [[4.874, 4.916, 1.388], [0.622, 12.144, 8.125], [9.527, 2.646, 3.935], [5.042, 8.313, 3.143], [8.424, 8.697, 0.383], [13.697, 14.121, 5.599], [5.573, 7.264, 8.351], [4.748, 1.458, 0.279], [8.094, 5.959, 2.885], [3.0, 1.341, 11.47]], "Sb": [[7.833, 5.863, 11.068], [5.123, 0.481, 10.344], [3.404, 14.053, 13.664], [11.717, 12.238, 7.708], [1.169, 9.941, 6.492], [6.154, 7.806, 0.004], [11.518, 14.174, 1.685], [10.121, 10.764, 2.73], [1.322, 3.348, 5.557], [12.816, 7.506, 3.122], [3.576, 3.631, 12.351], [9.875, 5.057, 4.441], [11.264, 5.824, 8.619], [3.573, 6.296, 2.97], [3.84, 6.439, 10.003], [8.141, 1.081, 0.573], [13.275, 1.845, 12.363], [7.187, 8.638, 5.436], [0.385, 5.984, 12.761], [12.708, 2.621, 8.077], [9.278, 13.506, 11.563], [6.907, 3.901, 2.265], [9.602, 6.541, 0.102], [9.145, 1.647, 6.219], [14.243, 1.996, 1.916], [3.705, 1.474, 2.778], [6.01, 9.556, 9.224]], "Se": [[1.401, 7.686, 4.958], [6.977, 0.343, 5.837], [11.079, 3.176, 12.881], [4.995, 10.081, 13.873], [7.714, 1.159, 12.379], [2.558, 11.64, 4.973], [7.492, 10.57, 3.678], [12.762, 11.817, 1.902], [5.772, 3.162, 4.461], [13.261, 10.474, 5.385], [3.09, 9.491, 10.089], [4.968, 12.777, 11.922], [9.527, 8.989, 6.823], [11.503, 10.991, 12.902], [7.93, 3.688, 7.257], [12.51, 7.55, 0.543], [9.377, 13.096, 0.617], [12.587, 4.3, 10.211], [6.336, 7.883, 11.689], [8.967, 12.07, 8.205], [12.951, 14.113, 13.813], [2.212, 5.96, 8.03], [12.138, 10.154, 9.286], [11.922, 5.053, 2.864], [11.956, 14.047, 9.641], [10.394, 2.589, 0.733], [4.791, 12.238, 1.543], [10.241, 7.085, 11.833], [5.872, 10.506, 6.677], [5.24, 13.773, 3.33], [13.349, 1.898, 5.044], [0.793, 2.869, 13.935], [7.977, 11.258, 11.705], [14.253, 8.056, 11.267], [1.321, 3.912, 2.912], [8.598, 8.479, 8.962], [5.223, 4.157, 10.34], [0.91, 2.233, 8.433], [10.512, 8.42, 3.943], [2.661, 6.776, 13.757], [9.604, 3.798, 8.957], [4.562, 5.167, 5.161], [1.506, 14.249, 2.156], [0.976, 12.614, 11.87], [7.669, 4.923, 13.474], [8.257, 14.121, 9.168], [3.266, 7.373, 6.413], [1.227, 10.732, 14.197], [3.957, 13.508, 8.382], [1.259, 9.473, 1.953], [1.584, 4.551, 10.883], [12.621, 4.846, 6.617], [2.967, 1.369, 5.55], [10.453, 12.571, 4.556]]}}, "notes_on_the_results": {"why_null": "Values of youngs_modulus_gpa, bulk_modulus_gpa and shear_modulus_gpa that aren't known to be sound are left out."}, "run_times": ["melt and quench on a learned NEP in LAMMPS, and an anneal on PET-MAD-S 1.6, of which only 4 hot melts are used here, 6 runs (100 atoms): 934 to 1,759 s each on 4 vCPUs (AMD EPYC).", "r²SCAN+rVV10 dynamics in the DFT code, for one of a quench's four stages, 16 runs (100 atoms): 276 to 426 s each on one H100.", "r²SCAN+rVV10 relaxation, 4 runs (100 atoms): 87 to 178 s each on 8 vCPUs (Intel Xeon).", "r²SCAN optical spectrum and HSE06 levels in the DFT code, 4 runs (100 atoms): 294 to 357 s each on 16 vCPUs (Intel Xeon).", "r²SCAN+rVV10 elastic constants in the DFT code, with the ions' moves proposed by the learned potential PET-MAD-S 1.6, 4 runs (100 atoms): 165 to 339 s each on 16 vCPUs (AMD EPYC).", "r²SCAN response to a field in the DFT code, 4 runs (100 atoms): 21 to 35 s each on one H100.", "r²SCAN+rVV10 force constants in the DFT code, along moves proposed by the learned potential PET-MAD-S 1.6, 4 runs (100 atoms): 97 to 196 s each on 16 vCPUs (AMD EPYC)."]}